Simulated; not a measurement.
{"formula": "HgCdO2", "space_group": "C2/m", "property": "point defect", "of": {"defect": "Hg on Cd's site"}, "method": {"name": "HSE06 supercell at one k-point, with the atoms relaxed from where r²SCAN left them after a search in PBEsol, and corrected for its size, with r²SCAN's changes of energy in a larger supercell of 128 atoms", "program": "VASP 6.6.1, with our DFT code for the band gap and the permittivities, and pydefect 0.10.1 for the correction", "known_error": "This sort of defect wasn't checked systematically, but donors' levels deeper than 0.1 eV were 0.3 eV from measured ones on average, and anion vacancies' 0.5 eV; it binds localised holes less deeply than our study in r²SCAN, by up to 2 eV in the widest gaps; those tests had no larger supercell and no relaxation in the hybrid."}, "notes": ["Charges from +2 to −2 were calculated, in a supercell of 64 atoms whose images lie 10.5 Å apart. There, at one mean-value k-point, away from Γ, VASP relaxed 24 defect structures with PBEsol, and then, with r²SCAN, the best at each charge that the defect held. A relaxation stops, often at its first step in the second functional, once it is predicted to gain under 4 meV more in the first or 8 meV in the second, and that gain is counted. One that runs out of steps may have up to 50 meV left. The size correction (after Kumagai and Oba) uses a static permittivity of 7.7 to 10.9 by axis.", "An electron that might trap itself beside it wasn't sought.", "The remaining notes are on the crystal's structure and ground state.", "The gap of an oxide of Zn, Cd, In or tetravalent Sn in r²SCAN is often half the real one."], "caution": "Some of these results are doubtful; see the notes after them.", "structure": {"cell": {"a": 6.036, "b": 3.473, "c": 6.241, "beta": 99.71}, "sites": [["Hg", "2a", 0, 0, 0], ["Cd", "2d", 0, 0.5, 0.5], ["O", "4i", 0.1336, 0, 0.3123]], "relaxed_in": "r²SCAN", "starting_structure": "a calculated one from the Materials Project"}, "values": {"stable_charges": null, "transition_levels": null}, "ground_state": {"method": "r²SCAN", "program": "our DFT code", "energy_above_hull_meV_per_atom": 0, "magnetic_order": "none"}, "notes_on_the_results": {"notes": ["The perfect crystal gains by a distortion that a defect or a carrier set off in another calculation, so it is probably unstable at 0 K, and these numbers are for the undistorted form.", "VASP then relaxed the perfect cell and three of the defect's structures in HSE06, on the same lattice. The perfect cell's atoms moved by up to 0.01 Å, which gained 0.06 eV, and the defect's structures were given the same moves beforehand. The valence-band top is the perfect cell's highest level, moved by r²SCAN's step from its k-point to the true top. The gap of 1.98 eV is HSE06's by our DFT code on r²SCAN's structure, plus the 0.05 eV by which relaxing widened it at the cell's k-point. These values leave out spin–orbit coupling, which widens the ground state's gap by 0.04 eV.", "With r²SCAN, VASP also relaxed the states that are stable or nearly so in a larger supercell, of 128 atoms whose images lie 13.9 Å apart, and corrected them likewise. That changed their energies by +0.01 eV at +1 and 0.00 eV at 0. HSE06 wasn't run in that cell, and its energies at those charges are given the same changes.", "Its levels in HSE06 aren't settled, since the study in r²SCAN, with self-interaction taken out, traps a hole on it, and the hybrid binds it less than that study does, and by under 0.6 eV if at all, starting from a structure from that study.", "Counting from the valence-band top, the study from r²SCAN's energies, in HSE06's gap of 1.93 eV on r²SCAN's structure, has (+1/0) at 0.33 eV. That study's energy at a charge of +1 isn't plain r²SCAN's, whose self-interaction tends to spread a carrier. The trapped hole's energy is taken from its orbital, as calculated in the same structure without that carrier.", "These further numbers aren't settled. By HSE06's own states, at +2, +1 and 0, (+1/0) lies 0.26 eV above the valence-band top."]}, "run_times": {"this_property": ["Our DFT code, r²SCAN single point (4 atoms, 147 k-points): 7 s on 4 vCPUs (AMD EPYC).", "Our DFT code, HSE06 single point (4 atoms, 256 k-points): 23 s on 16 vCPUs (AMD EPYC).", "Our DFT code, r²SCAN single point with band energies (4 atoms, 288 k-points, bands at 4 k-points): 6 s on 4 vCPUs (AMD EPYC).", "Our DFT code, r²SCAN DFPT Γ-point phonons, permittivity and Born charges with their ground state (4 atoms, 324 k-points, further k-points of its own for the field's response): 33 s on 16 vCPUs (Intel Xeon).", "pydefect, finite-size charge corrections, 28 runs: 2 to 4 s each on 4 vCPUs, summing to 78 s.", "Its runs, timed or not, include those on the perfect crystal, and the semilocal search for the defect's structures."]}}